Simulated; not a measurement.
{"series": "Guests making the same hops into vacancies of amorphous Ti₄₂Si₈N₅₀, in which only the guest changes", "guest": "Rh", "host": "amorphous Ti₄₂Si₈N₅₀", "what": "One Rh atom on a site of Ti, hopping into a vacancy of that site's element beside it. A real glass needn't diffuse by vacancies, which can close up, above all when it's warm.", "method": "Plane-wave PAW DFT in our DFT code, in neutral cells at the host's own lattice, with a Gaussian smearing of 0.1 eV and no vibrational terms. r²SCAN relaxed the atoms to about 0.025 eV/Å, and ran climbing-image elastic bands to 0.06, at the one k-point (¼, ¼, ¼) and without the program's default test that a top has only one unstable direction. Its energies are single points with a search for lower electronic states, on a shifted 2×2×2 mesh, with a smooth cutoff centred on 510 eV, and are extrapolated to no smearing. PBEsol and RPBE have the same structures, scaled to the host's volume in that functional, with no relaxation or search of their own, so a very low barrier can come out negative. They start from r²SCAN's state, or for a foreign guest from V to Ni afresh, with a moment on it.", "search": "The learned potential PET-MAD-S 1.6 tried 24 random vacancies, each with up to three of its nearest like atoms. 20 stayed open at both ends of a hop with a barrier, and each took its easiest such hop. r²SCAN ran 12 of them for the host's own atom, and these are among those that it confirmed. So they aren't a fair sample of all its sites, and probably favour that atom over a guest. A guest starts from that atom's band. The potential also relaxed three bowed paths for it, and r²SCAN ran the lowest that went another way, if that was about as low. Other neighbours' hops, and the vacancy's way back round the guest, weren't tried.", "definitions": "The substitution energy is that of exchanging a host atom for the guest, with both elements as reservoirs. It and the binding count from any lower state to which the host relaxed once its atom was put back (host_settled_by_eV). A vacancy's formation energy is against its own element too. The binding is positive where the guest makes the vacancy cheaper to form. The barrier is the path's top over its start. The activation over the host's own atom is the guest's barrier, less that atom's on the same hop and less the binding. An element's reference is its crystal, relaxed in each functional: face-centred cubic Rh; hexagonal close-packed Ti. A rate is (kT/h) exp(−barrier/kT), with that prefactor assumed, for a guest that is already at the start. It ignores the hop back, and so is no rate of diffusion. Neighbours lie within 0.45 Å of the sum of the two covalent radii. Charges and volumes are Bader's, and are null where the program warned of unstable basins at or beside the guest, and for Be, whose charges proved erratic. Moments are Hirshfeld's, and in a host that is otherwise no magnet a small one on the cell alone may be an artefact. atoms_near lists those within 3.6 Å of the guest, by their x, y and z from it in Å. band is at the one k-point, and gives each image's distance of the guest from its start in Å, and its energy in eV. Of the other bands, an unfinished one was usually stopped as too high, so its top is no saddle, and one to no well ends under 0.05 eV below its top. band's_warnings are the program's own codes. estimated_change_at_a_relaxed_volume_eV comes from the pressures and the bulk modulus, and isn't included in any value.", "lab_check": "This sort of host hasn't been checked. In metallic glasses, changes between guests in the main method's mean activation over the host's own atom missed those in measured activation energies of diffusion by 105% of their size.", "known_errors": "Sites differ, and one guest's barriers in one host scatter by a median 60% of their mean. A missed path leaves a barrier too high. Twice as many bowed paths from another seed moved 48 barriers by a mean of 0.000 eV (0.0% of their mean size). Going from the one k-point to the mesh moved 1309 barriers of voids and vacancies by a mean of 0.05 eV (5% of their mean size), and a 3×3×3 mesh then moved 16 voids' barriers by a mean of 0.02 eV (1% of their mean size). VASP's r²SCAN, on the same structures, differed from 23 barriers by a mean of 0.005 eV (0.5% of their mean size). The test of a top's order left 13 voids' barriers unchanged, 12 of them in metallic glasses. Three more, in trial cells of nitrides, gave no comparison, as the repeat found a lower start. No larger cell was tried.", "the_host": {"cells": "3 periodic cells with no surface, chosen from four or five for a low energy and no strong Bragg peak, though so small a cell can be partly ordered or demixed. Learned potentials quenched them from the melt (NEP89, under 1 GPa, at about 100 and 400 K/ps; PET-MAD-S 1.6 at about 200 K/ps), with springs to keep hot anions from pairing. The learned PET-MAD-S 1.6 annealed each briefly and kept whichever of 560 or more local disturbances, swaps of unlike atoms among them, lowered it, and r²SCAN relaxed it to about zero stress. Such a glass can still settle further, and a deposited film can be more porous, less pure or crystalline.", "atoms_in_a_cell": {"N": 60, "Si": 10, "Ti": 50}, "in_r²SCAN_without_spin": {"density_g_cm3": 4.37, "one_cell's_rough_bulk_modulus_GPa": 180, "states_at_the_Fermi_level_per_eV_and_atom": 0.34, "mean_Bader_charges_e": {"N": -1.82, "Si": 1.97, "Ti": 1.79}}}, "over_the_hops": {"on_Ti_sites": {"substitution_energy_eV": {"count": 4, "mean": {"r²SCAN": 2.55, "PBEsol": 2.67, "RPBE": 2.4}, "r²SCAN's_range": [1.71], "r²SCAN's_standard_error": 0.64, "methods'_agreement_beyond_0.05_eV": {"on_each_member's_sign": {"agree": 4, "disagree": 0}, "on_each_pair's_order": {"agree": 5, "disagree": 0, "too_close_to_tell": 1}}}, "binding_to_the_vacancy_eV": {"count": 3, "mean": {"PBEsol": -0.16, "RPBE": -0.11}, "r²SCAN's_range": [-0.27], "r²SCAN's_standard_error": 0.09, "methods'_agreement_beyond_0.05_eV": {"on_each_member's_sign": {"agree": 1, "disagree": 1, "too_close_to_tell": 1}, "on_each_pair's_order": {"agree": 1, "disagree": 1, "too_close_to_tell": 1}}}, "barrier_eV": {"count": 3, "mean": {"r²SCAN": 1.04, "PBEsol": 1.02, "RPBE": 0.92}, "r²SCAN's_range": [0.27, 2.09], "r²SCAN's_standard_error": 0.54, "methods'_agreement_beyond_0.05_eV": {"on_each_member's_sign": {"agree": 3, "disagree": 0}, "on_each_pair's_order": {"agree": 3, "disagree": 0}}}, "activation_over_the_host's_own_atom_eV": {"count": 3, "mean": {"PBEsol": 0.18, "RPBE": 0.11}, "r²SCAN's_range": [1.62], "r²SCAN's_standard_error": 0.72, "methods'_agreement_beyond_0.05_eV": {"on_each_member's_sign": {"agree": 3, "disagree": 0}, "on_each_pair's_order": {"agree": 3, "disagree": 0}}}}}, "hops": [{"hop": 1, "cell": 1, "between_sites_of": "Ti", "barrier_eV": {"r²SCAN": 0.76, "PBEsol": 0.95, "RPBE": 0.7}, "end_over_start_eV": {"r²SCAN": -0.94, "PBEsol": -1.0, "RPBE": -0.94}, "substitution_energy_eV": {"r²SCAN": 2.33, "PBEsol": 2.58, "RPBE": 2.2}, "binding_to_the_vacancy_eV": {"r²SCAN": -0.22, "PBEsol": -0.02, "RPBE": -0.18}, "activation_over_the_host's_own_atom_eV": {"r²SCAN": -0.42, "PBEsol": -0.44, "RPBE": -0.37}, "barrier_of_the_host's_own_atom_eV": {"r²SCAN": 1.4, "PBEsol": 1.41, "RPBE": 1.25}, "vacancy's_formation_energy_with_no_guest_eV": {"r²SCAN": 3.11, "PBEsol": 3.57, "RPBE": 2.77}, "log10_of_the_hop's_rate_per_s": {"100 °C": {"r²SCAN": 2.6, "PBEsol": 0.1, "RPBE": 3.5, "spread": 3.4}, "400 °C": {"r²SCAN": 7.5, "PBEsol": 6.0, "RPBE": 7.9, "spread": 1.9}}, "in_r²SCAN": {"with_no_vacancy": {"distance_from_the_site_Å": 0.7, "neighbours": {"N": {"count": 3, "shortest_Å": 1.98, "mean_Å": 2.06}, "Ti": {"count": 8, "shortest_Å": 2.66, "mean_Å": 2.85}}, "charge_e": -0.04, "volume_Å³": 16.2, "moment_μB": 0.0}, "at_the_start": {"neighbours": {"N": {"count": 3, "shortest_Å": 1.99, "mean_Å": 2.05}, "Ti": {"count": 7, "shortest_Å": 2.64, "mean_Å": 2.81}}, "charge_e": 0.04, "volume_Å³": 16.4, "moment_μB": 0.0, "cell's_moment_μB": 0.3, "atoms_near": "N -1.29 0.62 -1.39; N 1.91 -0.70 0.35; N -1.24 -1.00 1.35; Ti -2.63 -0.20 0.19; N 0.38 2.04 1.67; Ti 2.37 0.58 -1.14; Ti -0.33 -0.66 -2.63; Ti 1.41 -2.20 -0.80; Ti -1.14 -2.58 0.13; Ti -0.11 2.20 -1.84; N 1.65 -0.91 -2.37; N 1.66 2.42 -0.94; Ti -1.10 0.32 2.97; Si 1.52 2.91 0.70; N -0.73 -2.65 -2.00; N -1.38 3.16 -0.03; Si -1.14 2.87 1.64; N -2.44 1.71 1.91; Ti 3.27 -0.04 1.44; N -2.94 -1.93 -0.74"}, "at_the_top": {"neighbours": {"N": {"count": 2, "shortest_Å": 1.96, "mean_Å": 1.97}, "Ti": {"count": 5, "shortest_Å": 2.53, "mean_Å": 2.86}}, "charge_e": 0.0, "volume_Å³": 19.8, "moment_μB": 0.0, "cell's_moment_μB": 1.0, "atoms_near": "N 1.85 -0.02 -0.65; N -1.95 -0.16 0.27; Ti 1.03 -1.54 -1.72; Ti -1.58 -1.94 -0.72; N -0.78 -0.56 2.75; Ti -1.63 1.20 2.12; N -0.05 2.81 0.88; Ti 2.95 0.80 0.59; Ti 1.99 1.31 -2.01; N 2.00 0.45 2.44; N 0.11 -3.19 -0.77; Si 1.00 -3.12 0.77; N -1.19 1.66 -2.74; N 1.26 -0.18 -3.19; N -1.12 -1.81 -2.80; Ti -2.66 -1.28 2.05"}, "moving_most_across_the_top": "the guest", "at_the_end": {"neighbours": {"N": {"count": 4, "shortest_Å": 2.04, "mean_Å": 2.14}, "Si": {"count": 1, "shortest_Å": 2.52, "mean_Å": 2.52}, "Ti": {"count": 8, "shortest_Å": 2.76, "mean_Å": 2.94}}, "charge_e": 0.12, "volume_Å³": 15.6, "moment_μB": 0.0, "cell's_moment_μB": 0.4}, "jump_Å": 2.52, "neighbours_left_behind": 5, "other_atoms_that_moved_over_1_Å": [], "band": [[0.0, 0.0], [0.1, 0.24], [0.3, 0.5], [1.2, 0.85], [2.3, -0.71], [2.5, -0.83], [2.5, -0.85]], "other_bands'_tops_eV": ["0.85"], "moved_with_spin": false, "rise_in_the_cell's_pressure_from_start_to_top_GPa": 0.56, "estimated_change_at_a_relaxed_volume_eV": {"barrier": 0.0}}}, {"hop": 2, "cell": 1, "between_sites_of": "Ti", "no_barrier": "The guest hardly rests at its start, as its path rises by under 0.05 eV, on the band or in the single points.", "no_binding": "The pair falls from its start with hardly any barrier, so that is no resting place.", "substitution_energy_eV": {"r²SCAN": 1.76, "PBEsol": 2.02, "RPBE": 1.74}, "barrier_of_the_host's_own_atom_eV": {"r²SCAN": 1.17, "PBEsol": 1.16, "RPBE": 1.02}, "in_r²SCAN": {"with_no_vacancy": {"distance_from_the_site_Å": 0.9, "neighbours": {"N": {"count": 3, "shortest_Å": 2.04, "mean_Å": 2.08}, "Ti": {"count": 8, "shortest_Å": 2.41, "mean_Å": 2.79}}, "charge_e": -0.17, "volume_Å³": 17.8, "moment_μB": 0.0, "cell's_moment_μB": 0.3}, "at_the_start": {"neighbours": {"N": {"count": 3, "shortest_Å": 1.96, "mean_Å": 2.05}, "Si": {"count": 1, "shortest_Å": 2.51, "mean_Å": 2.51}, "Ti": {"count": 5, "shortest_Å": 2.59, "mean_Å": 2.75}}, "charge_e": 0.01, "volume_Å³": 17.2, "moment_μB": 0.0, "cell's_moment_μB": 0.4, "atoms_near": "N 0.17 1.32 -1.44; N -0.04 -2.00 0.48; N -1.20 1.35 1.14; Si 2.40 0.46 -0.57; Ti 1.78 -1.16 1.48; Ti -1.44 -1.98 -0.96; Ti -0.87 2.56 -0.40; Ti -1.31 -0.15 2.52; Ti -1.47 0.60 -2.47; N 0.34 -1.17 2.80; N 2.76 0.73 1.17; N -0.74 -1.35 -2.81; N -2.58 1.87 -1.18; N 0.91 3.24 0.68; N -2.96 -0.74 -1.68; Ti -0.10 2.63 2.29; Ti -3.18 1.30 0.70"}}}, {"hop": 3, "cell": 2, "between_sites_of": "Ti", "doubts": ["Some of these results are doubtful; see the notes after them."], "barrier_eV": {"r²SCAN": 0.27, "PBEsol": 0.1, "RPBE": 0.18}, "end_over_start_eV": {"r²SCAN": -1.47, "PBEsol": -1.6, "RPBE": -1.43}, "substitution_energy_eV": {"PBEsol": 4.29, "RPBE": 4.1}, "binding_to_the_vacancy_eV": {"PBEsol": -0.14, "RPBE": 0.06}, "activation_over_the_host's_own_atom_eV": {"PBEsol": -0.66, "RPBE": -0.7}, "barrier_of_the_host's_own_atom_eV": {"r²SCAN": 0.87, "PBEsol": 0.89, "RPBE": 0.82}, "vacancy's_formation_energy_with_no_guest_eV": {"r²SCAN": 3.94, "PBEsol": 4.28, "RPBE": 3.41}, "log10_of_the_hop's_rate_per_s": {"100 °C": {"r²SCAN": 9.2, "PBEsol": 11.6, "RPBE": 10.5, "spread": 2.4}, "400 °C": {"r²SCAN": 11.1, "PBEsol": 12.4, "RPBE": 11.8, "spread": 1.3}}, "in_r²SCAN": {"with_no_vacancy": {"distance_from_the_site_Å": 0.1, "neighbours": {"N": {"count": 5, "shortest_Å": 2.09, "mean_Å": 2.16}, "Ti": {"count": 8, "shortest_Å": 2.7, "mean_Å": 2.98}}, "charge_e": 0.65, "volume_Å³": 14.3, "moment_μB": 0.3, "cell's_moment_μB": 0.4, "moment's_size_in_each_method_μB": {"r²SCAN": 0.3, "PBEsol": 0.0, "RPBE": 0.0}}, "at_the_start": {"neighbours": {"N": {"count": 4, "shortest_Å": 1.98, "mean_Å": 2.16}, "Ti": {"count": 6, "shortest_Å": 2.79, "mean_Å": 2.98}}, "charge_e": 0.49, "volume_Å³": 17.8, "moment_μB": 0.0}, "at_the_top": {"neighbours": {"N": {"count": 3, "shortest_Å": 1.93, "mean_Å": 2.03}, "Si": {"count": 1, "shortest_Å": 2.84, "mean_Å": 2.84}, "Ti": {"count": 5, "shortest_Å": 2.63, "mean_Å": 2.98}}, "charge_e": 0.42, "volume_Å³": 18.9, "moment_μB": 0.4, "cell's_moment_μB": 0.5, "moment's_size_in_each_method_μB": {"r²SCAN": 0.4, "PBEsol": 0.0, "RPBE": 0.0}, "atoms_near": "N 0.95 0.94 1.39; N -1.65 0.69 -1.06; N -0.60 -1.99 -0.07; Ti -2.25 -1.08 -0.84; N 0.88 -0.37 -2.52; Ti 0.37 -2.16 -1.81; Si -1.34 -1.92 1.61; Ti -0.46 1.55 2.61; Ti -0.81 0.20 -3.01; Ti 2.63 1.58 1.11; N -0.69 2.96 1.23; N -2.86 -1.32 1.09; N 3.37 0.60 -0.54; N -1.53 -1.64 -2.72; N 2.31 -2.37 -1.31"}, "moving_most_across_the_top": "the guest", "at_the_end": {"neighbours": {"N": {"count": 3, "shortest_Å": 2.03, "mean_Å": 2.09}, "Si": {"count": 1, "shortest_Å": 2.4, "mean_Å": 2.4}, "Ti": {"count": 7, "shortest_Å": 2.76, "mean_Å": 3.0}}, "charge_e": -0.11, "volume_Å³": 17.3, "moment_μB": 0.0}, "jump_Å": 3.41, "neighbours_left_behind": 8, "other_atoms_that_moved_over_1_Å": ["Ti 1.0"], "band": [[0.0, 0.0], [0.9, 0.11], [1.2, 0.28], [2.0, -0.41], [3.1, -1.24], [3.6, -1.34], [4.1, -2.57], [4.0, -2.43], [3.4, -1.32]], "band's_warnings": ["neb_end_point"], "other_bands'_tops_eV": ["0.33"], "moved_with_spin": false, "estimated_change_at_a_relaxed_volume_eV": {"barrier": 0.0}}, "notes_on_the_results": {"doubts": ["Between its ends the band dips 1.3 eV below both, so the barrier isn't that of leaving the lowest state on the way.", "At the end, the guest lies over 1 Å from its place in the hop of the host's own atom."]}}, {"hop": 4, "cell": 3, "between_sites_of": "Ti", "doubts": ["Some of these results are doubtful; see the notes after them."], "barrier_eV": {"r²SCAN": 2.09, "PBEsol": 2.02, "RPBE": 1.87}, "end_over_start_eV": {"r²SCAN": 1.5, "PBEsol": 1.33, "RPBE": 1.4}, "substitution_energy_eV": {"r²SCAN": 1.71, "PBEsol": 1.77, "RPBE": 1.56}, "binding_to_the_vacancy_eV": {"r²SCAN": -0.27, "PBEsol": -0.33, "RPBE": -0.2}, "activation_over_the_host's_own_atom_eV": {"r²SCAN": 1.62, "PBEsol": 1.65, "RPBE": 1.4}, "barrier_of_the_host's_own_atom_eV": {"r²SCAN": 0.74, "PBEsol": 0.69, "RPBE": 0.67}, "vacancy's_formation_energy_with_no_guest_eV": {"r²SCAN": 3.92, "PBEsol": 4.15, "RPBE": 3.42}, "log10_of_the_hop's_rate_per_s": {"100 °C": {"r²SCAN": -15.3, "PBEsol": -14.3, "RPBE": -12.4, "spread": 2.9}, "400 °C": {"r²SCAN": -2.5, "PBEsol": -1.9, "RPBE": -0.9, "spread": 1.6}}, "host_settled_by_eV": {"r²SCAN": 0.02}, "in_r²SCAN": {"with_no_vacancy": {"distance_from_the_site_Å": 0.6, "neighbours": {"N": {"count": 2, "shortest_Å": 2.08, "mean_Å": 2.16}, "Si": {"count": 2, "shortest_Å": 2.36, "mean_Å": 2.43}, "Ti": {"count": 5, "shortest_Å": 2.87, "mean_Å": 3.2}}, "charge_e": -0.18, "volume_Å³": 18.9, "moment_μB": 0.0, "cell's_moment_μB": 0.5}, "at_the_start": {"neighbours": {"N": {"count": 3, "shortest_Å": 2.1, "mean_Å": 2.19}, "Si": {"count": 2, "shortest_Å": 2.44, "mean_Å": 2.46}, "Ti": {"count": 4, "mean_Å": 2.99}}, "charge_e": 0.0, "volume_Å³": 18.0, "moment_μB": 0.0, "atoms_near": "N 0.22 -1.68 1.24; N -2.07 -0.43 0.00; N 2.36 -0.12 0.03; Si -0.79 2.20 -0.70; Si 0.04 0.42 -2.46; Ti -1.57 -1.59 -1.65; Ti 2.19 -1.50 -1.48; Ti 2.34 1.30 -1.45; Ti 2.13 -1.77 1.39; N 1.19 2.03 2.03; Si 0.13 -3.13 0.36; N -1.74 0.16 -2.67; Si -2.87 -1.29 1.26; Ti 2.94 1.30 1.50"}, "at_the_top": {"neighbours": {"N": {"count": 3, "shortest_Å": 1.95, "mean_Å": 2.04}, "Si": {"count": 1, "shortest_Å": 2.73, "mean_Å": 2.73}, "Ti": {"count": 4, "shortest_Å": 2.76, "mean_Å": 3.12}}, "charge_e": 0.52, "volume_Å³": 21.2, "moment_μB": 0.5, "cell's_moment_μB": 1.2, "moment's_size_in_each_method_μB": {"r²SCAN": 0.5, "PBEsol": 0.0, "RPBE": 0.0}, "atoms_near": "N 0.92 -1.07 -1.34; N -0.09 1.56 1.23; N -2.14 -0.25 0.32; Si -2.27 -0.71 -1.34; Ti -2.05 1.49 1.10; N -0.41 -1.49 2.45; N -1.62 0.11 -2.66; Ti -0.03 3.11 0.09; N 1.81 2.56 -0.61; Ti 2.87 -1.19 -1.09; Ti -2.26 -1.77 1.63; Si 0.78 -2.52 -2.21"}, "moving_most_across_the_top": "the guest", "at_the_end": {"neighbours": {"N": {"count": 3, "shortest_Å": 1.99, "mean_Å": 2.0}, "Ti": {"count": 6, "shortest_Å": 3.0, "mean_Å": 3.21}}, "charge_e": 0.57, "volume_Å³": 19.3, "moment_μB": 0.2, "cell's_moment_μB": 0.4}, "jump_Å": 3.43, "neighbours_left_behind": 7, "other_atoms_that_moved_over_1_Å": [], "band": [[0.0, 0.0], [0.3], [0.9, 0.7], [1.1, 1.62], [1.5, 1.64], [2.1, 1.26], [2.2, 1.44], [2.4, 1.73], [2.7, 2.06], [3.2, 1.64], [3.4, 1.46]], "other_bands'_tops_eV": ["2.06"], "moved_with_spin": false, "rise_in_the_cell's_pressure_from_start_to_top_GPa": 1.09, "estimated_change_at_a_relaxed_volume_eV": {"barrier": -0.06}}, "notes_on_the_results": {"doubts": ["For the host's own atom: The motion across the top is chiefly that of other atoms, so the barrier of the hopping atom's own step may differ."]}}], "run_times": ["r²SCAN relaxations and elastic bands in our DFT code, for a hop into a vacancy, 8 runs (119 atoms): 31 to 113 s each on one H200.", "searches for lower electronic states, and single points in r²SCAN, PBEsol and RPBE, in our DFT code, 15 runs (119 to 120 atoms): 32 to 141 s each on one H200.", "a search for paths on the learned potential PET-MAD-S 1.6, 4 runs (119 atoms): 831 to 1,268 s each on 4 vCPUs (AMD EPYC).", "r²SCAN relaxations in our DFT code, of a guest on the host's site, 4 runs (120 atoms): 125 to 279 s each on 8 vCPUs (AMD EPYC).", "r²SCAN relaxation of an element's crystal in our DFT code, 2 runs (1 to 2 atoms): 9 to 12 s each on 8 vCPUs (AMD EPYC).", "PBEsol relaxation of an element's crystal in our DFT code, 2 runs (1 to 2 atoms): 7 to 8 s each on 8 vCPUs (AMD EPYC).", "RPBE relaxation of an element's crystal in our DFT code, 2 runs (1 to 2 atoms): 8 to 9 s each on 8 vCPUs (AMD EPYC).", "searches for lower electronic states, and single points in r²SCAN, PBEsol and RPBE, in our DFT code (120 atoms): 41 s on one H100."]}